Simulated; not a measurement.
{"formula": "MgPtGe2", "space_group": "Cmcm", "property": "Bader charges", "method": {"name": "r²SCAN, with Bader's analysis of the density", "program": "our DFT code", "known_error": "In our tests on over 100 crystals, our DFT code's and VASP's mean charges of an element differed by 0.01 e in the median, and by about 0.3 e at most, in perchlorates, where our DFT code's match a calculation with all the electrons."}, "notes": ["A Bader charge is not an oxidation state: in a salt it's usually smaller, and in an alloy it also counts how the atoms share the space.", "Our own script averages the atoms' charges, and gives any maximum of the density on a bond between two like atoms of a non-metal or metalloid to those atoms.", "Electrons between the atoms, as in an electride, count as an atom's unless the density has a maximum there.", "The values leave out spin–orbit coupling."], "structure": {"cell": {"a": 3.941, "b": 9.326, "c": 7.608}, "sites": [["Mg", "4c", 0, 0.0777, 0.25], ["Pt", "4c", 0, 0.7909, 0.25], ["Ge", "8f", 0, 0.3632, 0.0425]], "relaxed_in": "r²SCAN", "starting_structure": "a calculated one from the Alexandria database"}, "values": {"mean_charges_e": {"Mg": 1.62, "Pt": -1.59, "Ge": -0.01}, "mean_basin_volumes_Å3": {"Mg": 6.4, "Pt": 25.5, "Ge": 19.0}}, "ground_state": {"method": "r²SCAN", "program": "our DFT code", "energy_above_hull_meV_per_atom": 87, "magnetic_order": "none"}, "run_times": {"this_property": ["Our DFT code, r²SCAN single point with Bader charges (8 atoms, 640 k-points): 31 s on 4 vCPUs (AMD EPYC)."]}}